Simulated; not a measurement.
{"formula": "C30H28N2NiS4", "space_group": "P-1", "property": "Bader charges", "method": {"name": "r²SCAN+rVV10, with Bader's analysis of the density", "program": "our DFT code", "known_error": "In our tests on over 100 crystals, our DFT code's and VASP's mean charges of an element differed by 0.01 e in the median, and by about 0.3 e at most, in perchlorates, where our DFT code's match a calculation with all the electrons."}, "notes": ["Sites are numbered by element in the order of the structure's list, and are given only where an element's atoms differ by 0.05 e or more.", "A Bader charge is not an oxidation state: in a salt it's usually smaller, and in an alloy it also counts how the atoms share the space.", "Our own script averages the atoms' charges, and gives any maximum of the density on a bond between two like atoms of a non-metal or metalloid to those atoms."], "caution": "The crystal's structure or ground state is in some doubt; see the notes after the results.", "structure": {"cell": {"a": 6.312, "b": 10.319, "c": 10.895, "alpha": 75.21, "beta": 83.5, "gamma": 72.55}, "sites": [["N", "2i", 0.4144, 0.125, 0.1665], ["H", "2i", 0.0519, 0.0917, 0.398], ["H", "2i", 0.0388, 0.3901, 0.6123], ["H", "2i", 0.1471, 0.7569, 0.4568], ["H", "2i", 0.1368, 0.6423, 0.1824], ["H", "2i", 0.1682, 0.4282, 0.1101], ["H", "2i", 0.1332, 0.7089, 0.8287], ["H", "2i", 0.1644, 0.4962, 0.7535], ["H", "2i", 0.2841, 0.8439, 0.9125], ["H", "2i", 0.3438, 0.9578, 0.699], ["H", "2i", 0.3669, 0.779, 0.5948], ["H", "2i", 0.4322, 0.3777, 0.5441], ["H", "2i", 0.4684, 0.6806, 0.2507], ["H", "2i", 0.4444, 0.9579, 0.3241], ["H", "2i", 0.4842, 0.2476, -0.0067], ["Ni", "1a", 0, 0, 0], ["C", "2i", 0.0232, 0.2397, 0.5114], ["C", "2i", 0.1353, 0.1539, 0.4307], ["C", "2i", 0.1289, 0.3208, 0.5521], ["C", "2i", 0.2746, 0.0853, 0.1124], ["C", "2i", 0.2957, 0.5637, 0.1832], ["C", "2i", 0.3136, 0.4443, 0.1416], ["C", "2i", 0.2934, 0.6319, 0.825], ["C", "2i", 0.3112, 0.5127, 0.7827], ["C", "2i", 0.3556, 0.1475, 0.391], ["C", "2i", 0.3491, 0.3138, 0.5139], ["C", "2i", 0.4831, 0.5852, 0.2215], ["C", "2i", 0.4619, 0.226, 0.4354], ["C", "2i", 0.4768, 0.0598, 0.2992], ["C", "2i", 0.4593, 0.7822, 0.9099], ["C", "2i", 0.5192, 0.3455, 0.1378], ["S", "2i", 0.137, 0.9636, 0.1862], ["S", "2i", 0.2018, 0.1465, 0.9563]], "relaxed_in": "r²SCAN+rVV10", "starting_structure": "a measured one from the Crystallography Open Database"}, "values": {"mean_charges_e": {"N": -1.26, "H": 0.05, "Ni": 0.56, "C": 0.03, "S": -0.09}, "charges_of_unlike_sites_e": {"C1": -0.04, "C2": -0.05, "C3": -0.04, "C4": 0.21, "C5": -0.04, "C6": -0.03, "C7": -0.04, "C8": -0.04, "C9": -0.02, "C10": -0.04, "C11": -0.05, "C12": -0.04, "C13": 0.32, "C14": 0.32, "C15": -0.01}, "mean_basin_volumes_Å3": {"N": 10.7, "H": 6.6, "Ni": 12.3, "C": 10.7, "S": 28.1}}, "ground_state": {"method": "r²SCAN+rVV10", "program": "our DFT code", "energy_above_hull_meV_per_atom": 166, "magnetic_order": "none"}, "notes_on_the_results": {"notes": ["The remaining notes are on the crystal's structure and ground state.", "Its volume ends 8% smaller than in the measured structure from which it began. The calculation leaves out thermal and zero-point expansion.", "In our tests on crystals of molecules, so narrow a gap in r²SCAN+rVV10 was typically 40 to 50% narrower than HSE06's."]}, "run_times": {"this_property": ["Our DFT code, r²SCAN+rVV10 single point with Bader charges (65 atoms, 72 k-points): 30 s on 16 vCPUs (AMD EPYC)."]}}